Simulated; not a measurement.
{"formula": "PbI2", "space_group": "P3m1", "property": "relaxed structure and formation energy", "method": {"name": "r²SCAN+rVV10", "program": "dft", "known_error": "On layered crystals in our tests, it missed measured formation enthalpies by 0.08 eV per atom and volumes by 1.9% on average. Its competing phases and elements may have used any of our builds. Put on one zero, their energies agreed within 0.13 meV per atom in nine of ten, but about one magnetic run in fifty ended in another state."}, "notes": ["A learned potential took the relaxation's first steps, and DFT finished it. No distortion of lower symmetry was looked for, except any that an order of spins or orbitals brings, so the crystal may be unstable against one.", "The values with spin–orbit coupling rest on a further run, with no atom moved. All the others leave it out. In our tests on four compounds of Pb, formation energies lay 0.12 eV per atom below measured enthalpies on average without the coupling, and 0.03 below with it.", "The hull is built from a list of measured and predicted phases of these elements, in the same method. Most of those were relaxed by a learned potential and then loosely by DFT, which in a few left the potential's cell as it was.", "Without spin–orbit coupling, which lowers free atoms of Tl, Pb, Bi and Po, the cohesive energy is too high.", "A label such as Pb1 counts that element's sites, in the structure's order.", "The formation energy is relative to fcc Pb and solid I₂.", "The list of phases keeps few compounds that are far from stable, so others may well be bound, and the lowest mixture would then be lower.", "Without spin–orbit coupling, the gap in r²SCAN+rVV10 of a halide of Tl or Pb is typically about 10% too narrow.", "With spin–orbit coupling a gap in r²SCAN+rVV10 is usually too narrow, so it needn't be nearer the real one than the gap without."], "structure": {"cell": {"a": 4.561, "c": 35.275}, "sites": [["Pb", "1a", 0, 0, 0], ["Pb", "1a", 0, 0, 0.1998], ["Pb", "1a", 0, 0, 0.3997], ["Pb", "1a", 0, 0, 0.5995], ["Pb", "1b", "1/3", "2/3", 0.7997], ["I", "1a", 0, 0, 0.7464], ["I", "1b", "1/3", "2/3", 0.1465], ["I", "1b", "1/3", "2/3", 0.3463], ["I", "1b", "1/3", "2/3", 0.5462], ["I", "1b", "1/3", "2/3", 0.9467], ["I", "1c", "2/3", "1/3", 0.0533], ["I", "1c", "2/3", "1/3", 0.2532], ["I", "1c", "2/3", "1/3", 0.453], ["I", "1c", "2/3", "1/3", 0.6528], ["I", "1c", "2/3", "1/3", 0.8531]], "relaxed_in": "r²SCAN+rVV10", "before_relaxation": {"source": "a calculated one from the Materials Project", "space_group": "P3m1", "cell": {"a": 4.628, "c": 36.673}, "sites": [["Pb", "1a", 0, 0, 0], ["Pb", "1a", 0, 0, 0.2], ["Pb", "1a", 0, 0, 0.4001], ["Pb", "1a", 0, 0, 0.6003], ["Pb", "1b", "1/3", "2/3", 0.7997], ["I", "1a", 0, 0, 0.7489], ["I", "1b", "1/3", "2/3", 0.1491], ["I", "1b", "1/3", "2/3", 0.3491], ["I", "1b", "1/3", "2/3", 0.5497], ["I", "1b", "1/3", "2/3", 0.9491], ["I", "1c", "2/3", "1/3", 0.0508], ["I", "1c", "2/3", "1/3", 0.2508], ["I", "1c", "2/3", "1/3", 0.4509], ["I", "1c", "2/3", "1/3", 0.651], ["I", "1c", "2/3", "1/3", 0.8505]]}}, "values": {"formation_energy_eV_per_atom": -0.732, "energy_above_hull_meV_per_atom": 0, "cohesive_energy_eV_per_atom": 2.74, "band_gap_eV": 2.58, "gap_is_direct": true, "least_direct_gap_eV": 2.58, "density_g_per_cm3": 6.02, "volume_Å3_per_atom": 42.37, "magnetic_order": "none", "formation_energy_with_spin_orbit_eV_per_atom": -0.645, "band_gap_with_spin_orbit_eV": 1.72, "least_direct_gap_with_spin_orbit_eV": 1.72, "dimensions_of_bonding": 2, "is_polar": true, "nearest_neighbours_Å": {"Pb–I": 3.24}, "neighbours": {"Pb1, Pb2, Pb3, Pb4 and Pb5": "6 I at 3.24 Å [PbI₆ octahedron]", "I1, I2, I3, I4, I5, I6, I7, I8, I9 and I10": "3 Pb at 3.24 Å"}, "lowest_mixture_of_other_formulas": [{"formula": "I2", "share_of_atoms": 0.667}, {"formula": "Pb", "share_of_atoms": 0.333}], "energy_above_that_mixture_meV_per_atom": -732}, "measured": ["Measured on PbI2 (hexagonal, P-3m1): band gap 2.57 eV.", "Measured on PbI2 (P-3m1): band gap 2.34 eV (298 K).", "Measured on PbI2 (P-3m1): band gap 2.4 eV (approximate).", "Measured on PbI2 (P-3m1): band gap 2.32 eV (298 K, direct).", "Measured on PbI2 (P-3m1): band gap 2.4 eV.", "Measured on PbI2 (P-3m1): cohesive energy 139.7 kcal/mol.", "Measured on PbI2 (P-3m1): cohesive energy 2.02 eV per atom (heats of formation).", "Measured on PbI2 (2H, P-3m1): density 6.16 g/cm³.", "Measured on PbI2 (P-3m1): density 6.2 g/cm³ (300 K).", "Measured on PbI2 (hexagonal, P-3m1): density 6160 kg/m³ (298 K).", "Measured on PbI2 (trigonal, P-3m1): formation enthalpy -0.6063 eV/atom (298 K).", "Measured on PbI2 (P-3m1): formation enthalpy -167 kJ/mol.", "Measured on PbI2 (R-3m): volume 41.84 Å³/atom (diffraction)."], "notes_on_the_results": {"notes": ["Through its 6 I, each Pb shares edges with 6 Pb.", "The strongest bonds, judged by their lengths, form layers, and the shortest contact between those is I–I at 4.21 Å.", "Another structure of this formula, a measured one (COD 9009114) in space group P-3m1, is level with the crystal, and has nearly the same volume.", "No moments survive from a start with parallel spins.", "The band gap is direct, at A."]}, "run_times": {"relaxation_and_ground_state": ["The learned potential PET-MAD, first guess at the structure, which DFT may not use (15 atoms): 17 s on 4 vCPUs (AMD EPYC).", "r²SCAN+rVV10 single point, 2 runs (15 atoms, 25 k-points): 22 s and 53 s (spin-polarised) on 4 vCPUs (Intel Xeon).", "r²SCAN+rVV10 relaxation, 2 runs (15 atoms): 19 s (25 k-points, 6 steps) and 21 s (144 k-points, 2 steps) on 16 vCPUs (Intel Xeon).", "r²SCAN+rVV10 single point with band energies (15 atoms, 25 k-points, bands at 26 k-points): 11 s on 16 vCPUs (AMD EPYC).", "r²SCAN+rVV10 single point with band energies (15 atoms, 25 k-points, bands at 3 k-points): 34 s on 4 vCPUs (Intel Xeon).", "r²SCAN+rVV10+SOC single point with band energies, 2 runs (15 atoms, 25 k-points): 36 s (with a search for the band edges over many further k-points) and 44 s (bands at 8 k-points) on 16 vCPUs (Intel Xeon).", "Together these used 43 vCPU-minutes."]}}